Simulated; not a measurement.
{"formula": "SmPd2Ge2", "space_group": "I4/mmm", "property": "relaxed structure and formation energy", "method": {"name": "r²SCAN", "program": "our DFT code", "known_error": "On compounds of trivalent lanthanides with 4f in the core in our tests, it missed measured volumes by 1.5% and five formation enthalpies by 0.1 eV per atom on average. Its competing phases and elements may have used one too. Put on one zero, their energies agreed within 0.13 meV per atom in nine of ten, but about one magnetic run in fifty ended in another state."}, "notes": ["A learned potential took the relaxation's first steps, and DFT finished it. No distortion of lower symmetry was looked for, except any that an order of spins or orbitals brings, so the crystal may be unstable against one.", "The hull is built from a list of measured and predicted phases of these elements, in the same method. Most of those were relaxed by a learned potential and then loosely by DFT, which in a few left the potential's cell as it was.", "The states at the Fermi level are averaged over about 0.1 eV.", "Sm is calculated as trivalent, with its 4f electrons held in the core, so their moment and levels are left out. Its PAW file is pslibrary's, regenerated with an added f projector that was set by agreement with VASP.", "Holding 4f in the core leaves false steps in formation energy from one lanthanide to the next. The energy above the hull mostly cancels these steps. A frozen 4f shell overstates the lanthanides' contraction. In our r²SCAN tests against measured cells, insulators' volumes were typically 2% too large with Pr or Nd and 1 to 2% too small with Dy to Tm, against 0.5% too large with Y, La or Lu."], "caution": "Some of these results are doubtful; see the notes after them.", "structure": {"cell": {"a": 4.276, "c": 10.142}, "sites": [["Sm", "2a", 0, 0, 0], ["Pd", "4d", 0, 0.5, 0.25], ["Ge", "4e", 0, 0, 0.3792]], "relaxed_in": "r²SCAN", "before_relaxation": {"source": "a calculated one from the Materials Project", "space_group": "I4/mmm", "cell": {"a": 4.294, "c": 10.091}, "sites": [["Sm", "2a", 0, 0, 0], ["Pd", "4d", 0, 0.5, 0.25], ["Ge", "4e", 0, 0, 0.3785]]}}, "values": {"formation_energy_eV_per_atom": -0.87, "energy_above_hull_meV_per_atom": 0, "band_gap_eV": 0.0, "states_at_fermi_level_per_eV_per_atom": 0.47, "unenhanced_sommerfeld_coefficient_mJ_per_K2_per_mol_of_atoms": 1.11, "density_g_per_cm3": 9.1, "volume_Å3_per_atom": 18.55, "magnetic_order_without_4f_moments": "none", "dimensions_of_bonding": 3, "is_polar": false, "nearest_neighbours_Å": {"Ge–Ge": 2.45, "Pd–Ge": 2.51, "Sm–Ge": 3.26}, "neighbours": {"Sm": "8 Ge at 3.26 Å and 8 Pd at 3.32 Å [2 more Ge at 3.85 Å]", "Pd": "4 Ge at 2.51 Å, 4 Pd at 3.02 Å and 4 Sm at 3.32 Å", "Ge": "1 Ge at 2.45 Å, 4 Pd at 2.51 Å and 4 Sm at 3.26 Å [1 more Sm at 3.85 Å]"}, "lowest_mixture_of_other_formulas": [{"formula": "SmPd3Ge2", "space_group": "C2/m", "share_of_atoms": 0.514, "formation_energy_eV_per_atom": -0.827, "structure_is_from": "Alexandria"}, {"formula": "Sm2Pd3Ge5", "space_group": "Ibam", "share_of_atoms": 0.286, "formation_energy_eV_per_atom": -0.763, "structure_is_from": "the Materials Project"}, {"formula": "Sm2Pd2Ge3", "space_group": "Cmcm", "share_of_atoms": 0.2, "formation_energy_eV_per_atom": -0.931, "structure_is_from": "Alexandria"}], "energy_above_that_mixture_meV_per_atom": -41}, "notes_on_the_results": {"notes": ["The formation energy is relative to rhombohedral Sm, fcc Pd (ferromagnetic in r²SCAN, unlike the real metal; the moments lower it by about 10 meV per atom) and diamond Ge.", "Learned potentials relaxed some other structures of this formula and put them higher, and DFT didn't calculate them, so one may still be lower. The nearest is in space group P4/nmm, and is estimated to lie about 35 meV per atom higher.", "The relaxed crystal is itself among the listed phases, one from the Materials Project, and the Materials Project or the COD lists a sample in its space group.", "No lower state came from starting with parallel spins."]}, "run_times": {"relaxation_and_ground_state": ["The learned potential PET-OMat, first guess at the structure, which DFT may not use (5 atoms): 6 s on 4 vCPUs (AMD EPYC).", "Our DFT code, r²SCAN single point, 5 runs (5 atoms): from 7 s (400 k-points, light settings) to 12 s (972 k-points) on 4 vCPUs, summing to 51 s.", "Our DFT code, r²SCAN relaxation, 2 runs (5 atoms, 5 steps): 12 s (972 k-points) and 14 s (400 k-points) on 4 vCPUs.", "Our DFT code, r²SCAN single point with band energies (5 atoms, 512 k-points, bands at 199 k-points): 19 s on 4 vCPUs (AMD EPYC).", "Together these used 6.8 vCPU-minutes."]}}